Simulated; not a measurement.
{"formula": "MgPdGa", "space_group": "P-62m", "property": "vacancy", "of": {"defect": "Pd vacancy", "site": ["Pd", "2d", "1/3", "2/3", 0.5], "charge": 0}, "method": {"name": "r²SCAN supercell, relaxed in a fixed cell", "program": "dft", "known_error": "In 25 pure metals the vacancy's energy was 0.3 eV from the measured one on average and up to 1.1 eV off; no alloy or metallic compound was checked, and of magnetic compounds only two oxides, whose O vacancies were 0.3 and 0.9 eV too high."}, "notes": ["It is in a supercell of 54 atoms that repeats every 9.7 Å.", "In the compound the chemical potential of Pd is at most its element's, and wherever it is lower, the vacancy costs less by as much.", "An element's sites are numbered in the order in which the structure lists them."], "caution": "The crystal's structure or ground state is in some doubt; see the notes after the results.", "structure": {"cell": {"a": 7.323, "c": 3.153}, "sites": [["Mg", "3f", 0.3823, 0, 0], ["Pd", "1a", 0, 0, 0], ["Pd", "2d", "1/3", "2/3", 0.5], ["Ga", "3g", 0.7131, 0, 0.5]], "relaxed_in": "r²SCAN", "starting_structure": "a calculated one from the Alexandria database"}, "values": {"formation_energy_with_its_atom_put_in_its_element_eV": 1.87, "the_same_with_no_atom_moved_eV": 1.98, "element_as": "fcc Pd (space group Fm-3m, ferromagnetic in r²SCAN, unlike the real metal; the moments lower that metal by about 10 meV per Pd atom)", "change_of_net_moment_muB": 0.0}, "ground_state": {"method": "r²SCAN", "program": "dft", "energy_above_hull_meV_per_atom": 20, "magnetic_order": "none"}, "notes_on_the_results": {"notes": ["Of the sites that DFT relaxed, the cheapest is Pd2.", "Relaxing moves the nearest atoms: 3 Ga by 0.06 Å outwards; 6 Mg by 0.08 Å inwards; 2 Pd by 0.13 Å outwards on average.", "A learned potential (PET-OMat) gave DFT its first guesses, and found no other low minimum by pushing the atoms around this vacancy. Also relaxed: Pd1, 0.06 eV higher (its largest move is Ga's 0.05 Å).", "The remaining notes are on the crystal's structure and ground state.", "The crystal lies 20 meV per atom above another structure of this formula, one built by analogy with a form of LiPdGa, in space group Pnma."]}, "run_times": {"this_property": ["The learned potential PET-OMat, relaxations of a supercell with a vacancy (53 atoms, 2 defect positions): 60 s on 16 vCPUs (AMD EPYC).", "r²SCAN relaxation in a fixed cell, 3 runs (3×3×3 k-mesh): from 43 s (54 atoms, 4 steps) to 73 s (53 atoms, 4 steps) on 16 vCPUs (Intel Xeon), summing to 2.8 min.", "r²SCAN single point, 9 runs: from 18 s (53 atoms, 3×3×3 k-mesh) to 2.3 min (53 atoms, 175 k-points) on 16 vCPUs, summing to 9.6 min.", "r²SCAN single point (9 atoms, 162 k-points): 13 s on 4 vCPUs (Intel Xeon).", "Together these used 3.6 vCPU-hours.", "Its runs, timed or not, include those on the perfect crystal, but not any shared ones behind its element's energy."]}}